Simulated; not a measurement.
{"formula": "C26H28CoN2O10", "space_group": "P-1", "property": "electric field gradients and quadrupole couplings", "method": {"name": "r²SCAN+rVV10", "program": "dft", "known_error": "In our tests on 74 crystals, none a known magnet or with a U, 83 quadrupole couplings lay typically 10% from the measured ones, but small ones can be far off, and in four salts with nearly degenerate d orbitals Fe's Mössbauer splittings were mostly 1.6 to 3 times too large."}, "notes": ["The gradients are for atoms at rest. Vzz is the tensor's principal value of largest size. A coupling is the size of eQVzz/h, for the isotope's tabulated quadrupole moment Q (Stone, IAEA, INDC(NDS)-0833, 2021). A site's number counts its element's sites in the structure's order.", "The gradients are those of the magnetic state, whose order, uneven filling of the orbitals or slight distortion can give a site a gradient or an asymmetry that the structure's symmetry forbids. Where it makes a site's atoms differ, the largest is given. An NQR line leaves out the hyperfine field of that order, which would split it.", "Our tests had no ²H, and no ¹⁴N in a molecule. Where water or a CH₃, NH₃ or NH₄ group turns, a measured coupling is an average, and can be far smaller.", "The remaining notes are on the crystal's structure and ground state.", "Without a U, the gap in r²SCAN+rVV10 of a compound with moments on an open d shell can be several times too narrow.", "r²SCAN+rVV10 can choose the wrong magnetic order, or give one to a crystal that really has none."], "caution": "The crystal's structure or ground state is in some doubt; see the notes after the results.", "structure": {"cell": {"a": 6.194, "b": 6.866, "c": 15.363, "alpha": 98.64, "beta": 95.66, "gamma": 115}, "sites": [["N", "2i", 0.1808, 0.1291, 0.1326], ["H", "2i", 0.0003, 0.6336, 0.3078], ["H", "2i", 0.0557, 0.1349, 0.3408], ["H", "2i", 0.1375, 0.9479, 0.8194], ["H", "2i", 0.1047, 0.6784, 0.9364], ["H", "2i", 0.1477, 0.6782, 0.4682], ["H", "2i", 0.1537, 0.337, 0.9233], ["H", "2i", 0.1424, 0.181, 0.5884], ["H", "2i", 0.2702, 0.7869, 0.0314], ["H", "2i", 0.2641, 0.6954, 0.749], ["H", "2i", 0.3023, 0.5793, 0.5811], ["H", "2i", 0.299, 0.2339, 0.7505], ["H", "2i", 0.3803, 0.2867, 0.9318], ["H", "2i", 0.3838, 0.8651, 0.599], ["H", "2i", 0.483, 0.7819, 0.9031], ["Co", "1a", 0, 0, 0], ["C", "2i", 0.0563, 0.1099, 0.1999], ["C", "2i", 0.1639, 0.1546, 0.2887], ["C", "2i", 0.187, 0.6705, 0.3309], ["C", "2i", 0.2409, 0.6648, 0.1713], ["C", "2i", 0.2703, 0.6956, 0.4211], ["C", "2i", 0.3384, 0.6935, 0.2681], ["C", "2i", 0.3313, 0.2249, 0.6123], ["C", "2i", 0.4115, 0.2208, 0.309], ["C", "2i", 0.4211, 0.2033, 0.1527], ["C", "2i", 0.4186, 0.2519, 0.7021], ["C", "2i", 0.4558, 0.744, 0.5992], ["C", "2i", 0.4583, 0.7504, 0.7607], ["C", "2i", 0.4874, 0.2548, 0.5504], ["O", "2i", 0.0132, 0.5727, 0.1469], ["O", "2i", 0.199, 0.8209, 0.978], ["O", "2i", 0.2431, 0.28, 0.96], ["O", "2i", 0.3918, 0.7379, 0.1208], ["O", "2i", 0.3882, 0.2325, 0.4644]], "relaxed_in": "r²SCAN+rVV10", "starting_structure": "a measured one from the Crystallography Open Database"}, "values": {"sites": {"N": {"Vzz_1e21_V_per_m2": -7.37, "asymmetry": 0.19, "isotope": "14N", "quadrupole_coupling_size_MHz": 3.64, "highest_NQR_line_MHz": 2.91}, "H1": {"Vzz_1e21_V_per_m2": 2.87, "asymmetry": 0.03, "isotope": "2H", "quadrupole_coupling_size_MHz": 0.199, "highest_NQR_line_MHz": 0.15}, "H2": {"Vzz_1e21_V_per_m2": 2.92, "asymmetry": 0.06, "isotope": "2H", "quadrupole_coupling_size_MHz": 0.202, "highest_NQR_line_MHz": 0.154}, "H3": {"Vzz_1e21_V_per_m2": 2.73, "asymmetry": 0.07, "isotope": "2H", "quadrupole_coupling_size_MHz": 0.189, "highest_NQR_line_MHz": 0.145}, "H4": {"Vzz_1e21_V_per_m2": 3.39, "asymmetry": 0.11, "isotope": "2H", "quadrupole_coupling_size_MHz": 0.234, "highest_NQR_line_MHz": 0.182}, "H5": {"Vzz_1e21_V_per_m2": 2.93, "asymmetry": 0.1, "isotope": "2H", "quadrupole_coupling_size_MHz": 0.203, "highest_NQR_line_MHz": 0.157}, "H6": {"Vzz_1e21_V_per_m2": 3.3, "asymmetry": 0.13, "isotope": "2H", "quadrupole_coupling_size_MHz": 0.228, "highest_NQR_line_MHz": 0.178}, "H7": {"Vzz_1e21_V_per_m2": 2.86, "asymmetry": 0.07, "isotope": "2H", "quadrupole_coupling_size_MHz": 0.198, "highest_NQR_line_MHz": 0.152}, "H8": {"Vzz_1e21_V_per_m2": 2.74, "asymmetry": 0.13, "isotope": "2H", "quadrupole_coupling_size_MHz": 0.189, "highest_NQR_line_MHz": 0.148}, "H9": {"Vzz_1e21_V_per_m2": 2.86, "asymmetry": 0.06, "isotope": "2H", "quadrupole_coupling_size_MHz": 0.198, "highest_NQR_line_MHz": 0.151}, "H10": {"Vzz_1e21_V_per_m2": 2.63, "asymmetry": 0.08, "isotope": "2H", "quadrupole_coupling_size_MHz": 0.182, "highest_NQR_line_MHz": 0.14}, "H11": {"Vzz_1e21_V_per_m2": 2.85, "asymmetry": 0.04, "isotope": "2H", "quadrupole_coupling_size_MHz": 0.197, "highest_NQR_line_MHz": 0.149}, "H12": {"Vzz_1e21_V_per_m2": 3.48, "asymmetry": 0.14, "isotope": "2H", "quadrupole_coupling_size_MHz": 0.241, "highest_NQR_line_MHz": 0.189}, "H13": {"Vzz_1e21_V_per_m2": 2.56, "asymmetry": 0.08, "isotope": "2H", "quadrupole_coupling_size_MHz": 0.177, "highest_NQR_line_MHz": 0.136}, "H14": {"Vzz_1e21_V_per_m2": 2.76, "asymmetry": 0.08, "isotope": "2H", "quadrupole_coupling_size_MHz": 0.19, "highest_NQR_line_MHz": 0.147}, "Co": {"Vzz_1e21_V_per_m2": -28.6, "asymmetry": 0.03, "Vzz_axis": "towards a neighbouring N", "isotope": "59Co", "quadrupole_coupling_size_MHz": 291, "highest_NQR_line_MHz": 62.2}, "C1": {"Vzz_1e21_V_per_m2": 2.99, "asymmetry": 0.73}, "C2": {"Vzz_1e21_V_per_m2": 2.51, "asymmetry": 0.1}, "C3": {"Vzz_1e21_V_per_m2": 3.36, "asymmetry": 0.08}, "C4": {"Vzz_1e21_V_per_m2": 3.71, "asymmetry": 0.27}, "C5": {"Vzz_1e21_V_per_m2": 1.77, "asymmetry": 0.4}, "C6": {"Vzz_1e21_V_per_m2": 2.16, "asymmetry": 0.32}, "C7": {"Vzz_1e21_V_per_m2": 1.86, "asymmetry": 0.44}, "C8": {"Vzz_1e21_V_per_m2": 3.32, "asymmetry": 0.4}, "C9": {"Vzz_1e21_V_per_m2": 3.3, "asymmetry": 0.77}, "C10": {"Vzz_1e21_V_per_m2": 3.41, "asymmetry": 0.05}, "C11": {"Vzz_1e21_V_per_m2": 4.13, "asymmetry": 0.14}, "C12": {"Vzz_1e21_V_per_m2": 2.55, "asymmetry": 0.15}, "C13": {"Vzz_1e21_V_per_m2": -3.65, "asymmetry": 0.11}, "O1": {"Vzz_1e21_V_per_m2": -13.3, "asymmetry": 0.54, "isotope": "17O", "quadrupole_coupling_size_MHz": 8.24, "highest_NQR_line_MHz": 2.35}, "O2": {"Vzz_1e21_V_per_m2": -12.3, "asymmetry": 0.69, "isotope": "17O", "quadrupole_coupling_size_MHz": 7.63, "highest_NQR_line_MHz": 2.13}, "O3": {"Vzz_1e21_V_per_m2": -13.9, "asymmetry": 0.67, "isotope": "17O", "quadrupole_coupling_size_MHz": 8.61, "highest_NQR_line_MHz": 2.41}, "O4": {"Vzz_1e21_V_per_m2": -12.6, "asymmetry": 0.62, "isotope": "17O", "quadrupole_coupling_size_MHz": 7.77, "highest_NQR_line_MHz": 2.19}, "O5": {"Vzz_1e21_V_per_m2": 17.0, "asymmetry": 0.73, "isotope": "17O", "quadrupole_coupling_size_MHz": 10.5, "highest_NQR_line_MHz": 2.92}}}, "ground_state": {"method": "r²SCAN+rVV10", "program": "dft", "energy_above_hull_meV_per_atom": 168, "magnetic_order": "ferromagnetic", "kind_of_order_is_decided_in_this_method": false}, "notes_on_the_results": {"notes": ["By Löwdin's projections, Co's d orbitals hold 7.24 electrons, and dxy + dx²−y² − (dxz + dyz)/2 − dz² is −0.91, with z along the axis of Vzz. These counts move charge from anions to cations, so they compare only between sites with like neighbours, and to about 0.03 electron. A positive imbalance makes Vzz more positive, but uneven p orbitals, which aren't counted, often outweigh it.", "The remaining notes are on the crystal's structure and ground state.", "The magnetic order is undecided, since the lowest states are too close to rank with confidence."]}, "run_times": {"this_property": ["r²SCAN+rVV10 single point with electric field gradients (67 atoms, 72 k-points, spin-polarised): 3.8 min on 16 vCPUs (AMD EPYC).", "r²SCAN+rVV10 single point (67 atoms, 72 k-points, spin-polarised): 4.1 min on 16 vCPUs (AMD EPYC).", "Together these used 2.1 vCPU-hours."]}}